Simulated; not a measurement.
{"formula": "TiMn2", "space_group": "P6_3/mmc", "property": "relaxed structure and ground state", "method": {"name": "PBE+D3", "program": "dft", "in_general": "The crystal is relaxed with density functional theory in a plane-wave PAW code, using PBE+D3, with spin. That is PBE, a GGA functional, with the D3(BJ) correction for dispersion forces. DFT starts from a learned potential's guess (PET-MAD or PET-OMat) where that lies near the starting structure, and from the starting structure too where the guess goes far. A few collinear magnetic orders are tried wherever a moment survives, and the relaxation keeps the starting symmetry unless such an order lowers it. All this is at 0 K, for perfectly ordered crystals, without zero-point energy, spin–orbit coupling or a Hubbard U."}, "values": {"volume_Å3_per_atom": 12.27, "density_g_per_cm3": 7.11, "formation_energy_eV_per_atom": -0.316, "band_gap_eV": 0.0, "magnetic_order": "none"}, "structure": {"cell": {"a": 4.687, "c": 7.741}, "sites": [["Ti", "4f", "1/3", "2/3", 0.0629], ["Mn", "2a", 0, 0, 0], ["Mn", "6h", 0.8277, 0.6554, 0.25]], "relaxed_in": "PBE+D3", "starting_structure": "a measured one from the Crystallography Open Database", "before_relaxation": {"space_group": "P6_3/mmc", "cell": {"a": 4.833, "c": 7.938}, "sites": [["Ti", "4f", "1/3", "2/3", 0.064], ["Mn", "2a", 0, 0, 0], ["Mn", "6h", 0.8279, 0.6558, 0.25]]}}, "measured": ["Measured at an unlisted temperature: a = 4.833 Å and c = 7.938 Å (Portugaliae physica 17, 173, 1986; COD 1523418). The relaxed volume is 8.3% smaller. In the measured cell, the relaxed fractional coordinates put every atom within 0.01 Å of its measured place."], "notes_on_the_results": {"notes": ["Relaxed TiMn₂: space group P6_3/mmc, 12 atoms in the primitive cell, 12.27 Å³ per atom, 7.11 g/cm³", "Neighbours: Ti has 12 Mn (6 at 2.75 and 6 at 2.76 Å) and 4 Ti (3 at 2.88 and 1 at 2.90 Å). Mn1 has 6 Mn at 2.39 Å and 6 Ti at 2.75 Å [icosahedron]. Mn2 has 6 Mn (2 at 2.26, 2 at 2.39 and 2 at 2.42 Å) and 6 Ti (2 at 2.75 and 4 at 2.76 Å) [icosahedron].", "Formation energy: −0.316 eV per atom, from ω-Ti (space group P6/mmm; PBE+D3 puts this form 15 meV per atom lower than hcp Ti) and antiferromagnetic γ-Mn (space group I4/mmm, not its usual form).", "Magnetism: no moments. No lower state came from starting with parallel or opposed spins. The first, coarse run had moments, which died in the relaxation.", "Band gap (PBE+D3): none, so it is a metal. The density of states at the Fermi level, averaged over about 0.1 eV, is 1.37 per eV per atom."]}, "run_times": {"this_calculation": ["The learned potential PET-OMat, first guess at the structure, which DFT may not use (12 atoms): 8 s on 4 vCPUs (Intel Xeon).", "PBE+D3 single point, 16 runs: from 7 s (12 atoms, 320 k-points, light settings) to 95 s (12 atoms, 320 k-points, spin-polarised, light settings) on 4 vCPUs (Intel Xeon), summing to 8.0 min.", "PBE+D3 single point, 8 runs (spin-polarised, light settings): from 25 s to 4.3 min (both of those: 24 atoms, 160 k-points) on 16 vCPUs, summing to 10 min.", "PBE+D3 relaxation, 6 runs (12 atoms, 320 k-points, spin-polarised): from 11 s to 53 s (both of those: 7 steps) on 16 vCPUs, summing to 3.2 min.", "PBE+D3 single point, 2 runs (12 atoms, 245 k-points, spin-polarised, light settings): 56 s to 1.9 min each on 4 vCPUs (Intel Xeon).", "PBE+D3 single point (12 atoms, 245 k-points, spin-polarised, light settings): 28 s on 16 vCPUs (AMD EPYC).", "PBE+D3 single point with band energies (12 atoms, 405 k-points, bands at 138 k-points): 20 s on 4 vCPUs (Intel Xeon).", "s-dftd3, D3 dispersion energies at several volumes (12 atoms): 1 s on 4 vCPUs (Intel Xeon).", "Together these used 4.4 vCPU-hours."]}}